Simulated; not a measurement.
{"fragment": "cyclo[CH2CH2CH2CH2CH2]", "formula": "C5H10", "face": "RhAl(110)", "about": "Part of a network of reactions for the thermal atomic layer deposition of RhAl on itself. The slab was cut from the crystal at rev-vdW-DF2's lattice (a = 2.990 Å), and is 6.4 Å thick, with its lowest 50% of atoms held and Al and Rh outermost. In rev-vdW-DF2 it had the lowest surface energy of 8 endings of 5 low-index faces that aren't polar, each in its smallest cell, at chemical potentials midway between those of the film's equilibria with its two neighbouring solids. In rev-vdW-DF2's tests of this slab with Cl, CO and an adatom, a finer k-mesh than the energies' moved an energy of adsorption by up to 0.04 eV (2.3%), a wider cell (where the site was the same) by 0.009 eV (0.5%), and more held layers by 0.06 eV (3.7%), where the percentages are of those energies' mean size.", "method": "Plane-wave PAW DFT. rev-vdW-DF2 made the structures and vibrations, from starts that learned potentials proposed, and r²SCAN+rVV10, optB88-vdW and RPBE are single points on those structures. optB88-vdW is close kin to rev-vdW-DF2, so their agreement shows little, and RPBE has no dispersion, so it binds large fragments too weakly. A star marks what is adsorbed. Each fragment is alone in its cell on a clean face, where a film that grows is crowded and rough. Energies are electronic, with no zero-point energy unless they say so. The slab is Al32Rh32, with its lowest 32 atoms held, in a cell of 1.01 nm² by 25 Å, with a dipole correction. Its k-mesh is 2×2 shifted for structures and 3×3 for energies, which are extrapolated from a Gaussian smearing of 0.2 eV. Each energy had a search for lower electronic states. rev-vdW-DF2's also tested for a magnet, and the other methods have spin only where it found one. Free molecules and solids were relaxed in rev-vdW-DF2 too, in cells and meshes of their own, and each method has one cutoff for them and the slab. Atoms count as bonded within 1.22 times the sum of their covalent radii plus 0.1 Å, and hollows of different stacking aren't told apart. Wavenumbers are with the slab held still, so by the reduced mass the stretch of a bond to one of its atoms is too low, by up to about half where that atom is much the lighter.", "search": "The learned potential PET-MAD relaxed 112 starts, which were made by docking it at random sites. It then tried 96 changes to the lowest. Another learned potential relaxed 144 more starts. DFT relaxed 5 of the proposed structures.", "known_errors": ["Against 9 binding energies of H, O and small molecules on Ru, Rh and Ir, derived from measurements, the mean absolute error was 0.33 eV (29% of the mean size) in rev-vdW-DF2, 0.49 (43%) in r²SCAN+rVV10, 0.33 (29%) in optB88-vdW and 0.29 (25%) in RPBE. In rev-vdW-DF2, all of them were too strong. RPBE's error is mostly that of NH₃ and two alkanes, which it binds too weakly or not at all. In rev-vdW-DF2, 7 differences between them of over 0.2 eV (0.61 on average) were 25% off, and 100% had the right sign. So rev-vdW-DF2 missed our pass mark (0.2 eV and 25%, with differences under 50% off and 85% right in sign). Trends between faces are barely tested. No measured case had a halogen, a precursor or a large ligand, or was on Mo or a compound.", "A random 75 early fragments were searched again, about three times as hard and from another seed. In rev-vdW-DF2 that found a state over 0.1 eV lower (3% of a mean formation energy) in 6 of them, by at most 0.8 eV. The larger ones among them had had about 50 to 65 starts on PET-MAD, where later ones have 112."], "adsorption_energy_eV": {"reaction": "cyclo[CH2CH2CH2CH2CH2](g) → cyclo[CH2CH2CH2CH2CH2]*", "rev-vdW-DF2": -0.59, "r²SCAN+rVV10": -0.7, "optB88-vdW": -0.64, "RPBE": 0.27, "range": "0.97 eV, 176% of their mean size (0.11 eV without RPBE)", "signs": "differ, but only by RPBE's"}, "formation_energy_eV": {"reaction": "5 CH4(g) → cyclo[CH2CH2CH2CH2CH2]* + 5 H2(g)", "rev-vdW-DF2": 2.87, "r²SCAN+rVV10": 3.23, "optB88-vdW": 2.84, "RPBE": 4.38, "range": "1.54 eV, 46% of their mean size (0.39 eV without RPBE)", "signs": "agree"}, "desorption": {"about": "Whole, by detailed balance with an ideal gas, assuming that every collision sticks with no barrier, on 15 sites a nm². It may react sooner. The adsorbate's atoms vibrate harmonically on a rigid slab, with imaginary modes and those under 50 cm⁻¹ raised to that, which understates the entropy of what is loosely bound.", "°C": [200, 300, 400], "rev-vdW-DF2_zero_point_change_on_adsorbing_eV": -0.05, "free_energy_of_adsorption_at_10_Pa_eV": {"rev-vdW-DF2": [0.58, 0.83, 1.07], "r²SCAN+rVV10": [0.47, 0.71, 0.96], "optB88-vdW": [0.53, 0.77, 1.02]}, "log10_rate_constant_per_s": {"rev-vdW-DF2": [10.2, 11.2, 11.9], "r²SCAN+rVV10": [9.0, 10.2, 11.1], "optB88-vdW": [9.6, 10.7, 11.5], "range": [1.2, 1.0, 0.8]}, "unbound_at_this_structure_or_too_weakly_bound_for_a_rate_in": ["RPBE"]}, "in_rev-vdW-DF2": {"bonded": "no bond to the slab", "bonds_to_the_slab_Å": "none, and the nearest contact is 2.15 Å", "own_bonds_Å": {"C1–C4": 1.56, "C4–C7": 1.54, "C7–C10": 1.53, "C1–C13": 1.54, "C10–C13": 1.53}, "bader_charge_e": -0.02, "bader_charges_e": {"C1": 0.03, "C4": 0.03, "C7": 0.02, "C10": 0.04, "C13": 0.02}, "work_function_eV": {"clean": 5.05, "with_it": 4.43}, "largest_move_of_a_slab_atom_Å": 0.07, "wavenumbers_cm-1": "35 39 60 88 108 128 152 301 538 602 736 786 834 871 884 895 921 953 1011 1027 1131 1146 1162 1175 1225 1230 1233 1262 1296 1296 1353 1365 1424 1431 1450 2535 2556 2914 2927 2930 2952 2962 2980 2992 2996", "poses_and_their_eV_above_it_on_the_structures_mesh": [["no bond to the slab", 0.0], ["no bond to the slab", 0.07]], "structure_Å": "C1 0.00 0.00 3.55; H2 0.40 -0.79 2.88; H3 -0.05 -0.44 4.55; C4 0.89 1.27 3.55; H5 1.77 1.17 2.89; H6 1.29 1.47 4.56; C7 -0.02 2.43 3.11; H8 0.25 3.41 3.52; H9 0.04 2.55 1.98; C10 -1.44 1.96 3.45; H11 -2.23 2.52 2.92; H12 -1.62 2.09 4.53; C13 -1.40 0.47 3.10; H14 -1.49 0.37 1.98; H15 -2.22 -0.12 3.52"}, "run_times": ["a search for a fragment's poses with the learned potential PET-MAD (79 atoms): 340 s on 16 vCPUs (AMD EPYC).", "relaxations with a learned potential, and not DFT (79 atoms): 28 s on one shared H100.", "rev-vdW-DF2 relaxation of a slab, 6 runs (64 to 79 atoms): 21 to 761 s each on 16 vCPUs (AMD EPYC, Intel Xeon).", "rev-vdW-DF2 single point on a slab, with a search for lower electronic states, 3 runs (64 to 79 atoms): 12 to 329 s each on 16 vCPUs (AMD EPYC).", "r²SCAN+rVV10 single point on a slab, with a search for lower electronic states, 2 runs (64 to 79 atoms): 72 to 226 s each on 16 vCPUs (AMD EPYC, Intel Xeon).", "optB88-vdW single point on a slab, with a search for lower electronic states, 2 runs (64 to 79 atoms): 21 to 57 s each on 16 vCPUs (AMD EPYC, Intel Xeon).", "RPBE single point on a slab, with a search for lower electronic states, 2 runs (64 to 79 atoms): 18 to 63 s each on 16 vCPUs (AMD EPYC, Intel Xeon).", "rev-vdW-DF2 force constants of an adsorbate by finite differences in the DFT code, 3 runs (79 atoms): 260 to 1,558 s each on 16 vCPUs (AMD EPYC, Intel Xeon)."]}